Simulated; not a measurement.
{"formula": "Ba12Cl5F19", "space_group": "P-62m", "property": "electric field gradients and quadrupole couplings", "method": {"name": "r²SCAN", "program": "dft", "known_error": "In our tests on 74 crystals, 83 quadrupole couplings of various elements lay typically 10% from the measured ones, and within 25% four times in five, though small ones can be far off."}, "notes": ["The gradients are for atoms at rest. Vzz is the tensor's principal value of largest size. A coupling is the size of eQVzz/h, for the isotope's tabulated quadrupole moment Q (Stone, IAEA, INDC(NDS)-0833, 2021). A site's number counts its element's sites in the structure's order.", "The remaining notes are on the crystal's structure and ground state.", "The gap of a halide in r²SCAN is typically 25 to 35% too narrow, by our tests."], "structure": {"cell": {"a": 14.08, "c": 4.266}, "sites": [["Ba", "3f", 0.178, 0, 0], ["Ba", "3f", 0.6267, 0, 0], ["Ba", "6k", 0.1662, 0.4755, 0.5], ["Cl", "2c", "1/3", "2/3", 0], ["Cl", "3g", 0.8113, 0, 0.5], ["F", "1a", 0, 0, 0], ["F", "3f", 0.4386, 0, 0], ["F", "3g", 0.2797, 0, 0.5], ["F", "6j", 0.1823, 0.3759, 0], ["F", "6k", 0.1256, 0.6382, 0.5]], "relaxed_in": "r²SCAN", "starting_structure": "a calculated one from the Materials Project"}, "values": {"sites": {"Ba1": {"Vzz_1e21_V_per_m2": -9.92, "asymmetry": 0.31, "isotope": "137Ba", "quadrupole_coupling_size_MHz": 56.6, "highest_NQR_line_MHz": 28.8}, "Ba2": {"Vzz_1e21_V_per_m2": 3.05, "asymmetry": 0.54, "isotope": "137Ba", "quadrupole_coupling_size_MHz": 17.4, "highest_NQR_line_MHz": 9.12}, "Ba3": {"Vzz_1e21_V_per_m2": -6.33, "asymmetry": 0.07, "isotope": "137Ba", "quadrupole_coupling_size_MHz": 36.1, "highest_NQR_line_MHz": 18.1}, "Cl1": {"Vzz_1e21_V_per_m2": 1.54, "asymmetry": 0.0, "Vzz_axis": "along c", "isotope": "35Cl", "quadrupole_coupling_size_MHz": 3.05, "highest_NQR_line_MHz": 1.52}, "Cl2": {"Vzz_1e21_V_per_m2": 1.26, "asymmetry": 0.2, "Vzz_axis": "along c", "isotope": "35Cl", "quadrupole_coupling_size_MHz": 2.48, "highest_NQR_line_MHz": 1.25}, "F1": {"Vzz_1e21_V_per_m2": -1.28, "asymmetry": 0.0}, "F2": {"Vzz_1e21_V_per_m2": -1.56, "asymmetry": 0.0}, "F3": {"Vzz_1e21_V_per_m2": 0.56, "asymmetry": 0.69}, "F4": {"Vzz_1e21_V_per_m2": 0.36, "asymmetry": 0.68}, "F5": {"Vzz_1e21_V_per_m2": 0.36, "asymmetry": 0.19}}}, "ground_state": {"method": "r²SCAN", "program": "dft", "energy_above_hull_meV_per_atom": 5, "magnetic_order": "none"}, "notes_on_the_results": {"notes": ["By Löwdin's projections, Cl1's p orbital along the axis of Vzz holds 1.81 electrons, and the two across it 1.83 each on average; Cl2's p orbital along the axis of Vzz holds 1.82 electrons, and the two across it 1.84 each on average. These counts move charge from anions to cations, so they compare only between sites with like neighbours, and to about 0.03 electron. In our tests an imbalance of under 0.2 electron followed the gradient poorly."]}, "run_times": {"this_property": ["r²SCAN single point with electric field gradients (36 atoms, 81 k-points): 26 s on 16 vCPUs (Intel Xeon).", "r²SCAN single point (36 atoms, 81 k-points): 28 s on 16 vCPUs (AMD EPYC).", "Together these used 14 vCPU-minutes."]}}